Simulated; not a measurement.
{"film": "amorphous InGaZnO₄", "defect": "an oxygen vacancy", "method": "Plane-wave PAW DFT in VASP 6.6.1, with the potentials In_d, Ga_d_GW, Zn, O and H, at 450 eV, in a periodic amorphous cell of about 72 metal atoms, made self-consistent at the one k-point (¼, ¼, ¼). Each run begins with a rough one in PBEsol, which in a charged cell gives a BRMIX warning, as it starts from neutral atoms. Every run is a single point at a structure that r²SCAN relaxed in our DFT code, in a cell that a learned potential had quenched. A defect's structure is a minimum from a search about one site. It needn't be the lowest there, nor its charge the stable one. The cell has one defect for about 100 O, and a uniform background cancels any charge. Its O are matched to the perfect film's by the least movement, which also names any vacant site, and a distance from the defect is from the nearest of that site and its H. r²SCAN and LAK are meta-GGAs, and HSE06 is a screened hybrid. A quadrupole coupling, as NMR sees it, is C_Q = eQV_zz/h, where V_zz is the largest principal value in size of the electric field gradient at the nucleus, with the atoms at rest and no spin. η is that tensor's asymmetry, from 0 to 1, and near 1 the sign of C_Q means little. Q is 2.85783 for ²H, −25.58 for ¹⁷O, 772 for ¹¹⁵In, 107 for ⁷¹Ga and 122 for ⁶⁷Zn, in mb (Pyykkö, Mol. Phys. 116, 1328, 2018), the last good to 8%. The cores are frozen, so their polarisation is left out. The atoms described are any H, any hydroxyl's O, the nearest metal to any H on metal and, where electrons are trapped, the nearby metal or pair of metals whose spheres gain most s electrons in r²SCAN. Beside an H, those must also match the metals that hold the electrons in our DFT code. If that leaves no O or no metal, the most changed one is added, which is that within 4 Å whose 1s level the defect moves most, up or down. In, Ga and Zn count as bonded to O within 2.65, 2.35 and 2.5 Å, and to H within 2.45, 2.2 and 2.25, and H to O within 1.3.", "film's_making": "The film is modelled by 8 cubic, periodic and stoichiometric cells of 168 atoms, with no surface and no hydrogen of their own. A learned potential cooled each from a melt, at 10 K/ps from 1,900 to 700 K, at no pressure. r²SCAN relaxed the cells to zero pressure, though a cube keeps a shear stress of about 1 GPa, and aged them: it put a vacancy (neutral, and +2) or a proton at each O, or a hydride beside each metal atom, relaxed, undid that and relaxed again, and kept any form that was over 0.04 eV lower with no O–O or metal–metal bond. A wider search can still find lower ones. A sputtered or ALD film isn't made so, and its structure may differ.", "known_errors": "Against PySCF's r²SCAN with all electrons in 11 small molecules, the gradients at In, Ga and Zn were on average 10 to 12% too small with the usual potentials, and 2 to 4% with semicore ones, which free the next s and p shells. With either they were about 4% too small at O, and 3% too large at H. In four cells of amorphous InGaZnO₄, semicore potentials raised In's by 10%, Ga's by 9% and Zn's by 4%. No value here is corrected for that. In five defects' cells with the usual potentials, a cutoff of 600 eV or four k-points moved an element's in r²SCAN by under 1% on average. No larger cell was tried, and no second code has repeated a film.", "lab_check": "Against seven measured couplings of Zn, Ga and O in crystalline oxides and hydroxides, r²SCAN's median miss was 20%, which misses our bar of 15%, LAK's 20% and HSE06's 18%. r²SCAN's were 20 to 26% too small at three Ga, 43% at the one Zn, and up to 17% too large at three O. With semicore potentials, which we tried afterwards, its median miss was 18%. We found none at In or H, or in a film.", "series": "Quadrupole couplings: oxygen vacancies in amorphous InGaZnO₄", "cell": {"name": "cell 5, site 159", "atoms_with_no_defect": "In24 Ga24 Zn24 O96", "side_Å": 12.84, "film's_density_g/cm³": 5.84}, "charge": "+2", "metals_about_the_vacant_site_in_the_perfect_film": "InGaZn", "atoms_within_4_Å_of_the_defect_or_described_below,_by_their_numbers_in_this_cell,_xyz_in_Å": "the vacant site: 0.00 0.00 0.00; Ga 44: 1.76 0.90 0.65; Zn 55: -1.04 -0.26 1.86; O 119: 0.86 -0.05 2.05; In 15: -0.36 1.33 -2.05; O 102: 1.72 1.27 -1.24; O 95: 2.32 -1.19 0.33; O 73: -2.00 0.19 -1.76; O 93: 1.05 2.60 0.95; O 130: -2.51 -1.21 1.04; Ga 38: 1.41 -2.57 -0.51; O 100: -0.17 -3.01 0.40; O 103: -1.45 1.58 2.58; Zn 59: -3.40 -0.19 -0.53; Ga 30: 2.25 -1.36 2.28; O 129: -0.48 3.21 -1.40; Zn 48: -2.09 -2.89 0.08; O 101: 1.49 -2.36 -2.27; Ga 42: -0.09 2.87 2.35; Zn 68: 1.31 -0.91 -3.50; O 137: 3.52 0.98 1.23; O 81: -0.14 0.34 -3.86; In 2: 1.52 3.49 -1.04", "nuclei": [{"nucleus": "¹⁷O of atom 102", "is": "the most changed O within 4 Å", "neighbours_(and_how_many_O_each_metal_has)": "Ga at 1.93 Å (5 O), Zn at 2.15 Å (4 O), In at 2.23 Å (6 O), In at 2.23 Å (4 O)", "from_the_defect_Å": 2.47, "in_the_perfect_film": "Zn at 1.97 Å (4 O), Ga at 2.01 Å (6 O), In at 2.11 Å (5 O), In at 2.54 Å (5 O)", "moved_from_there_Å": 0.31, "in_the_perfect_film_in_r²SCAN": {"C_Q_MHz": 1.72, "η": 0.84}, "C_Q_MHz": {"r²SCAN": 2.99, "LAK": 2.91, "HSE06": 3.04}, "η": {"r²SCAN": 0.41, "LAK": 0.44, "HSE06": 0.38}}, {"nucleus": "¹¹⁵In of atom 15", "is": "the most changed metal within 4 Å", "neighbours": "O at 1.99, 2.02, 2.07 and 2.23 Å; nearest metal Zn at 2.97 Å", "from_the_defect_Å": 2.47, "in_the_perfect_film": "O at 2.03, 2.07, 2.07, 2.17 and 2.54 Å; nearest metal Zn at 2.96 Å", "moved_from_there_Å": 0.42, "in_the_perfect_film_in_r²SCAN": {"C_Q_MHz": 189, "η": 0.37}, "C_Q_MHz": {"r²SCAN": 386, "LAK": 379, "HSE06": 412}, "η": {"r²SCAN": 0.87, "LAK": 0.86, "HSE06": 0.87}}], "other_atoms_within_4_Å": {"columns": "the atom (and its neighbours), its distance from the defect in Å, C_Q in MHz in the perfect film in r²SCAN, the same here in r²SCAN, LAK and HSE06, and η here in r²SCAN", "rows": ["Ga 44 (5 O, was 6 O) 2.08 -8.8 12.3 12.3 12.8 0.33", "Zn 55 (4 O, was 5 O) 2.14 22.4 -23.6 -23.8 -25.0 0.55", "O 119 (Ga2Zn, was Ga2Zn2) 2.22 -1.63 4.08 3.90 4.18 0.29", "O 95 (InGa3) 2.63 -2.92 -2.78 -2.64 -2.88 0.67", "O 73 (InZn2) 2.67 2.75 5.08 4.64 5.31 0.64", "O 93 (InGa2) 2.97 5.58 5.44 5.08 5.65 0.58", "O 130 (InZn3) 2.97 -2.42 2.14 2.05 2.22 0.45", "Ga 38 (4 O) 2.98 21.7 -17.2 -17.2 -18.0 0.89", "O 100 (Ga2Zn) 3.04 5.21 4.96 4.64 5.16 0.46", "O 103 (InGaZn2) 3.36 -2.93 -2.62 -2.41 -2.79 0.70", "Zn 59 (4 O) 3.45 -16.1 -19.2 -19.5 -20.0 0.69", "Ga 30 (4 O, was 5 O) 3.48 23.4 28.1 28.4 29.1 0.61", "O 129 (In2Zn) 3.53 4.87 5.07 4.62 5.34 0.75", "Zn 48 (4 O) 3.57 24.2 23.6 23.9 23.8 0.32", "O 101 (InGaZn) 3.60 5.50 5.53 5.12 5.75 0.59", "Ga 42 (4 O) 3.71 17.3 17.4 17.5 18.2 0.54", "Zn 68 (4 O) 3.85 24.2 19.4 19.6 19.7 0.77", "O 137 (InGa2Zn) 3.86 2.06 -2.58 -2.43 -2.70 0.92", "O 81 (InZn3) 3.88 3.47 2.37 2.20 -2.51 0.96", "In 2 (6 O, was 5 O) 3.95 -177 -219 -216 -230 0.54"]}, "run_times": ["r²SCAN ground state, with core levels and field gradients, in VASP, 2 runs (167 to 168 atoms): 502 to 666 s each on 16 vCPUs (AMD EPYC).", "LAK ground state, with core levels and field gradients, in VASP (167 atoms): 1,207 s on 16 vCPUs (Intel Xeon).", "HSE06 ground state, with core levels and field gradients, in VASP (167 atoms): 2,485 s on 16 vCPUs (AMD EPYC)."]}